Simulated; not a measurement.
{"formula": "MoPt2", "space_group": "Immm", "property": "pair of antisites", "of": {"defect": "Mo and Pt on each other's sites", "charge": 0}, "method": {"name": "r²SCAN supercell, relaxed in a fixed cell", "program": "dft", "known_error": "It wasn't checked against measurement; in seven tests a larger cell changed it by up to 0.34 eV, and may change it by more where the two atoms aren't neighbours or leave their sites."}, "notes": ["Two nearby atoms of unlike elements, from among Mo and Pt, were exchanged in a supercell of 48 atoms that repeats every 9.6 Å, and all atoms were relaxed in the fixed cell.", "The values leave out spin–orbit coupling."], "structure": {"cell": {"a": 2.761, "b": 3.952, "c": 8.308}, "sites": [["Mo", "2a", 0, 0, 0], ["Pt", "4i", 0, 0, 0.3367]], "relaxed_in": "r²SCAN", "starting_structure": "a calculated one from the Materials Project"}, "values": {"energy_to_exchange_two_nearby_atoms_eV": 1.4}, "ground_state": {"method": "r²SCAN", "program": "dft", "energy_above_hull_meV_per_atom": 0, "magnetic_order": "none"}, "notes_on_the_results": {"notes": ["The cheapest pair is Mo–Pt (2.80 Å), whose exchange takes 1.40 eV.", "The mean distance to the atoms that were nearest to each site goes from 2.77 to 2.79 Å with Pt on Mo's site (3 Mo and 9 Pt) and from 2.78 to 2.75 Å with Mo on Pt's site (8 Pt and 4 Mo).", "A learned potential (PET-OMat) gave DFT its first guesses. It finds the crystal itself ready to distort, which may be its own error, so it didn't look for other minima, and one may be lower. Also relaxed: Mo–Pt (2.77 Å), 0.15 eV higher."]}, "run_times": {"this_property": ["The learned potential PET-OMat, relaxations of a supercell with an antisite pair (48 atoms, 2 defect positions): 20 s on 16 vCPUs (AMD EPYC).", "r²SCAN relaxation in a fixed cell, 3 runs (48 atoms, 3×3×3 k-mesh): from 38 s (4 steps) to 1.9 min (6 steps) on 16 vCPUs (AMD EPYC), summing to 3.4 min.", "r²SCAN single point, 7 runs (48 atoms): from 76 s (3×3×3 k-mesh, spin-polarised) to 5.2 min (6×6×6 k-mesh) on 16 vCPUs, summing to 17 min.", "r²SCAN single point, 2 runs (3 atoms): 4 s (432 k-points) and 11 s (3,456 k-points) on 4 vCPUs (AMD EPYC).", "Together these used 5.5 vCPU-hours.", "Its runs, timed or not, include those on the perfect crystal."]}}